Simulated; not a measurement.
{"formula": "LiGe2VO6", "space_group": "P2_1/c", "property": "magnetocrystalline anisotropy and orbital moments", "method": {"name": "r²SCAN with spin–orbit coupling, in the projected form, by second variation, without the spins' canting", "program": "dft", "known_error": "Our tests hardly cover such a crystal, and so don't give its error. r²SCAN has no unique form for spins that can tilt. On 60 random magnets with small cells, in the DFT code but with older PAW data and coarser k-meshes, the spin–orbit part in its multicollinear form, which we trust less, differed from the projected form's by a median of 21%, and had the other sign for 6."}, "notes": ["Spin–orbit coupling is added to the collinear state by second variation. In r²SCAN the spin moments within atomic spheres are V ±1.48 μB. This calculation leaves out the U, so its moments and gap differ from the ground state's. Without spin–orbit coupling, and on a rough k-mesh, the gap is about 1.1 eV.", "The anisotropy is for 0 K, and includes the dipolar energy. We haven't tested the orbital moments against measurements.", "The remaining notes are on the crystal's structure and ground state.", "In our tests on oxides, the gap in r²SCAN with a U missed measured ones by 0.5 eV on average, and was about as often too wide as too narrow.", "r²SCAN+U can choose the wrong magnetic order, or give one to a crystal that really has none."], "caution": "Some of these results are doubtful; see the notes after them.", "structure": {"cell": {"a": 9.865, "b": 8.745, "c": 5.391, "beta": 108.09}, "sites": [["Li", "4e", 0.2446, 0.0103, 0.2857], ["Ge", "4e", 0.0534, 0.1594, 0.7339], ["Ge", "4e", 0.4537, 0.1569, 0.7129], ["V", "4e", 0.2482, 0.6572, 0.2899], ["O", "4e", 0.1114, 0.1873, 0.4575], ["O", "4e", 0.1348, 0.503, 0.3938], ["O", "4e", 0.1343, 0.6671, 0.8867], ["O", "4e", 0.3596, 0.6651, 0.6847], ["O", "4e", 0.3799, 0.5212, 0.2061], ["O", "4e", 0.3831, 0.2083, 0.3808]], "relaxed_in": "r²SCAN+U (U = 1 eV on V)", "starting_structure": "a measured one from the Crystallography Open Database"}, "values": {"anisotropy_constant_MJ_per_m3": 0.0034, "anisotropy_energy_meV_per_magnetic_atom": 0.0024, "hard_axis": "[0.31 0 1]", "direction_is_clear_of_the_known_error": false, "orbital_moments_μB": {"spins along [1 0 −0.59]": {"V": -0.038}, "spins along b": {"V": -0.038}}}, "ground_state": {"method": "r²SCAN+U", "program": "dft", "energy_above_hull_meV_per_atom": 0, "magnetic_order": "antiferromagnetic"}, "notes_on_the_results": {"notes": ["In the calculated order, spins are opposed in all of the V–V pairs at 3.15 Å. The real crystal's pattern can be another.", "These values may be far off, even in sign, since it is an insulator whose V has 2 of one spin's d orbitals, and none of the other's, over 80% full.", "The easiest direction comes out as [1 0 −0.59]. Spins along b cost 0.0024 meV per magnetic atom more, and along [0.31 0 1], the hardest, 0.1703. The barrier between the first two is K = 0.0034 MJ/m³. K is less than semilocal functionals usually miss by in an insulator, so which direction is easier isn't settled.", "In meV per magnetic atom, the energy along b less that along [1 0 −0.59] is made of +0.0009 from spin–orbit coupling in second variation and +0.0015 from the dipolar fields between the atoms (without a sample's shape). Half the change in each element's spin–orbit energy is Li +0.0000, Ge −0.0023, V +0.0034, O −0.0002. That splits what two elements cause together equally between them, and would add up to the first part if second order were exact.", "Orbital moments are means over a site's atoms, projected on orthogonalised (Löwdin) atomic orbitals, in second variation, and positive where parallel to the atom's spin.", "The elements' parts nearly cancel, so second variation may be far off a self-consistent result.", "The dipolar part is summed over the spin density of the run without spin–orbit coupling. It leaves out each atom's field on itself, taking an atom to be all the points that lie nearest to it. With touching spheres as the atoms, it would be +0.0011 meV per magnetic atom, in place of +0.0015.", "In its projected form, r²SCAN sees the spin density only along the direction that is being tested, so a tilt of the spins away from that direction has no exchange field. Symmetry lets the spins cant when they lie along some of these directions. The projected form leaves out the energy of that canting, which can exceed the whole anisotropy, and reverse its sign. Second variation in the multicollinear form, which includes canting but can also give an ion a false anisotropy, above all one of spin ½, would make the whole energy along b less that along [1 0 −0.59] −0.0035 meV per magnetic atom, in place of +0.0024, and [0.63 0 1] the easiest direction.", "The finest k-mesh has 240 points, with a smearing of 0.05 eV. The directions are compared by their free energies at that smearing. The PAW data and the cutoff, of 594 eV, are the defaults of the DFT code."]}, "run_times": {"this_property": ["r²SCAN single point (40 atoms, 30 k-points, spin-polarised): 46 s on 8 vCPUs (Intel Xeon).", "NumPy and SciPy, dipolar sum over the spin density: 26 s on 8 vCPUs (Intel Xeon).", "r²SCAN single point with force-theorem magnetic anisotropy, continued from the converged state, 3 runs (40 atoms, 30 k-points, spin-polarised): from 2.1 min to 9.8 min (240-point k-mesh for the non-self-consistent bands) on 8 vCPUs (Intel Xeon), summing to 20 min.", "Together these used 2.8 vCPU-hours."]}}